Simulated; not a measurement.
{"formula": "MgCd", "space_group": "Pmma", "property": "surface energy and work function", "of": {"face": "(1 0 1)", "termination": "Mg, with Cd at 1.30 Å beneath it as cut"}, "method": {"name": "r²SCAN on a slab", "program": "dft", "known_error": "In our r²SCAN tests, work functions were 0.2 eV too low on average and up to 0.7 (37 faces of 16 crystals), and five elements' mean surface energies within 21% of measurement; compounds' are untested."}, "notes": ["The surface stress is rough: in our test on one face of a metal, it went from 0.8 to 1.9 N/m with the mesh and the thickness.", "The cut breaks 34.5 Mg–Cd (3.04 to 3.06 Å), 4.3 Cd–Cd (3.11 Å) and 4.3 Mg–Mg (3.13 Å) bonds per nm², for the two new faces together.", "The slab is bare and stoichiometric. A learned potential (PET-OMat) chose its cut and starting positions, from which r²SCAN relaxed it. A reconstruction may have been missed, and no other thickness was tried."], "caution": "The crystal's structure or ground state is in some doubt; see the notes after the results.", "structure": {"cell": {"a": 4.953, "b": 3.213, "c": 5.248}, "sites": [["Mg", "2e", 0.25, 0, 0.1828], ["Cd", "2f", 0.25, 0.5, 0.6796]], "relaxed_in": "r²SCAN", "starting_structure": "a measured one from the Crystallography Open Database", "slab": {"atoms": 16, "thickness_A": 14.4, "surface_cell": {"a": 3.21, "b": 7.22, "gamma": 90.0}}}, "values": {"surface_energy_J_per_m2": 0.78, "work_function_eV": 3.65, "tensile_surface_stress_averaged_over_directions_N_per_m": 1.1, "outer_atoms_move_out_from_slab_middle_A": {"Mg": -0.12}}, "ground_state": {"method": "r²SCAN", "program": "dft", "energy_above_hull_meV_per_atom": 0, "magnetic_order": "none"}, "notes_on_the_results": {"notes": ["Another cut of this face gives 0.83 J/m².", "The remaining notes are on the crystal's structure and ground state.", "Only estimates put some other structures of this formula higher, so one may still be lower. They rest on stored DFT results in the DFT code's r²SCAN."]}, "run_times": {"this_property": ["The learned potential PET-OMat, first guess at the structure, which DFT may not use (4 atoms): 11 s on 4 vCPUs (Intel Xeon).", "The learned potential PET-OMat, screening and relaxations of candidate slabs, 3 runs (at most 112 atoms): from 26 s (1 face) to 74 s (12 faces) on 16 vCPUs, summing to 2.2 min.", "r²SCAN relaxation in a fixed cell (12 atoms, 84 k-points, cell with vacuum, 4 steps): 31 s on 4 vCPUs (Intel Xeon 6975P-C).", "r²SCAN single point, 3 runs: from 12 s (4 atoms, 2,618 k-points) to 54 s (12 atoms, 187 k-points, cell with vacuum) on 4 vCPUs (Intel Xeon), summing to 92 s.", "r²SCAN relaxation in a fixed cell, 4 runs (cell with vacuum): from 17 s (12 atoms, 96 k-points, 5 steps) to 22 s (12 atoms, 96 k-points, 4 steps) on 16 vCPUs, summing to 75 s.", "r²SCAN single point, 4 runs (cell with vacuum): from 13 s (12 atoms, 187 k-points) to 30 s (16 atoms, 136 k-points) on 16 vCPUs (AMD EPYC), summing to 80 s.", "r²SCAN single point (4 atoms, 2,448 k-points): 34 s on 4 vCPUs (AMD EPYC).", "Together these used 89 vCPU-minutes.", "These runs were for 5 cuts of its faces together."]}}